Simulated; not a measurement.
{"formula": "La9In2Al", "space_group": "P4/mmm", "property": "magnetic ground state among collinear orders", "method": {"name": "r²SCAN", "program": "dft", "known_error": "On metals with no moment on V to Ni or in an f shell in our tests, it told rightly whether a magnet has a net moment or is an antiferromagnet in 4 of 7, gave moments to 7 of 18 that have no magnetic order, and made weak magnets' moments several times too large. Its competing phases and elements may have used any of our builds. Put on one zero, their energies agreed within 0.13 meV per atom in nine of ten, but about one magnetic run in fifty ended in another state."}, "notes": ["The moments are spins alone, and a site's is that within a sphere whose radius is about 0.4 of its atom's shortest bond.", "A label such as La1 counts that element's sites, in the structure's order.", "The polarisation is averaged over about 0.1 eV."], "caution": "Some of these results are doubtful; see the notes after them.", "values": {"magnetic_order": "ferromagnetic", "kind_of_order_is_decided_in_this_method": false, "net_moment_μB_per_formula_unit": 1.92, "magnetisation_T": 0.058, "site_moments_μB": {"La1": 0.14, "La2": 0.15, "La3": 0.13, "La4": 0.12}, "spin_polarisation_at_fermi_level_percent": 14, "list_of_orders": [{"order": "parallel spins", "energy_meV_per_magnetic_atom": 0}, {"order": "no moments", "energy_meV_per_magnetic_atom": 3.8}]}, "structure": {"cell": {"a": 5.046, "c": 15.173}, "sites": [["La", "1a", 0, 0, 0], ["La", "2e", 0, 0.5, 0.5], ["La", "2g", 0, 0, 0.3302], ["La", "4i", 0, 0.5, 0.1619], ["In", "2h", 0.5, 0.5, 0.3321], ["Al", "1c", 0.5, 0.5, 0]], "relaxed_in": "r²SCAN", "starting_structure": "a calculated one from the Alexandria database"}, "ground_state": {"method": "r²SCAN", "program": "dft", "energy_above_hull_meV_per_atom": 17}, "notes_on_the_results": {"notes": ["By their coarse meshes of k-points, the list's energies can be several meV off.", "The magnetic order is undecided, since the lowest states are too close to rank with confidence. One of them has no moments, and the values are for another. DFT often gives a metal weak moments that the real one lacks, so this one's may not be real.", "This is the lowest state found from 69 collinear starts. The list's distances and energies, per La, are from rougher runs with fewer k-points, on the structure relaxed from parallel spins. With the full k-points, and relaxed only where that promised a gain, the best other state lies 1.3 meV per La higher."]}}